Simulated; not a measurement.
{"formula": "Cs4La3PaSe8", "space_group": "R-3m", "property": "band gap", "method": {"name": "HSE06, without phonons or spin–orbit coupling", "program": "dft", "known_error": "In our tests HSE06 left no gap in two magnets that are measured to have one of about 1 eV or more."}, "notes": ["The calculation keeps the crystal's symmetry, so it could miss a gap that needs orbitals or charges to order, or atoms to pair.", "The remaining notes are on the crystal's structure and ground state.", "Few compounds of Pa have been made, so a missing competing phase is likelier than usual.", "A partly filled 5f shell has several states in r²SCAN, and a calculation can end in one that is up to 0.1 eV per atom above the lowest, with another gap and another ranking of the magnetic orders.", "r²SCAN+rVV10 can give a metal moments that are too large, or that the real one lacks, and can choose the wrong order."], "caution": "The crystal's structure or ground state is in some doubt; see the notes after the results.", "structure": {"cell": {"a": 8.815, "c": 24.991}, "sites": [["Cs", "3a", 0, 0, 0], ["Cs", "9e", 0.5, 0, 0], ["La", "9d", 0.5, 0, 0.5], ["Pa", "3b", 0, 0, 0.5], ["Se", "6c", 0, 0, 0.2318], ["Se", "18h", 0.1618, 0.8382, 0.5641]], "relaxed_in": "r²SCAN+rVV10", "starting_structure": "a calculated one from the Alexandria database"}, "values": {"band_gap_eV": 0.0}, "ground_state": {"method": "r²SCAN+rVV10", "program": "dft", "energy_above_hull_meV_per_atom": 12, "band_gap_eV": 0.0, "band_gap_with_spin_orbit_eV": 0.0, "magnetic_order": "antiferromagnetic", "kind_of_order_is_decided_in_this_method": false}, "notes_on_the_results": {"notes": ["The remaining notes are on the crystal's structure and ground state.", "The ground state's moments on protactinium are the spins alone, without the orbital moments that spin–orbit coupling brings. The real moments on protactinium, and their order, may be quite different, or they may vanish.", "The magnetic order is undecided, since the lowest states are too close to rank with confidence.", "The ground state's Fermi level lies about 0.5 eV above a gap of about 2.1 eV, with 4 electrons between them for every 32 atoms. r²SCAN puts the filled 5f levels of protactinium too high and the empty ones too low, which can close a gap."]}, "run_times": {"this_property": ["HSE06 single point with band energies, 2 runs (32 atoms, 4 k-points, bands at 2 k-points, spin-polarised): 10 min each on 32 vCPUs (AMD EPYC).", "PBEsol+U single point, 3 runs (32 atoms, 3 k-points, spin-polarised): 47 s to 6.9 min each on 4 vCPUs (Intel Xeon), summing to 9.0 min.", "PBEsol+U single point (32 atoms, 3 k-points, spin-polarised): 2.3 min on 16 vCPUs (AMD EPYC).", "PBEsol+U search for the lowest filling of the orbitals (32 atoms, 3 k-points, spin-polarised, light settings): 3.5 min on 4 vCPUs (Intel Xeon).", "Together these used 12 vCPU-hours."]}}